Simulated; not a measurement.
{"series": "one dangling bond's passivants (at H162, a dangling bond on N, backed by two Al and one Ga) in a stack of Si₃N₄ on the polar faces of Al₀.₂₅Ga₀.₇₅N, by the passivant", "what_changes": "the passivant", "about": "These values are gathered from the members' own records, and the series may have further members that aren't given here. A pair of members is compared in the methods that have both. The methods disagree on it if two put it in opposite orders, each by more than any stated margin, and it's otherwise too close to tell if one is within that margin. Signs are counted likewise. A percentage is null where the mean size is within the margin. Agreement between methods doesn't show that they're right.", "quantities": [{"quantity": "the binding energy against the free atoms or radicals, in eV, with the Fermi level at mid-gap in Al₀.₂₅Ga₀.₇₅N", "methods_and_checks": ["Plane-wave PAW DFT, with waves that fade out about a cutoff of 510 eV and end at 561, the one k-point (¼, ¼, ¼) and 0.01 eV of Gaussian smearing. The meta-GGA r²SCAN and the screened hybrid HSE06 each relaxed all the atoms, at a fixed lattice. The learned potential PET-MAD proposed the forms. Each defect is in its lowest held charge, and a group such as OH is whole unless a note says otherwise. A layer's band edges are calculated apart, in the same functional on a k-mesh, and lined up by the potential at its inner atoms. They are the bulk material's, and lack a thin layer's confinement, though a monolayer's are those of the lone sheet. A crystal's have r²SCAN's shift from spin–orbit coupling, which nothing else has, and a glass's lie in the tails of its bands. Against 10 measured activation energies of H₂'s reaction with dangling bonds and of the H's loss, with zero-point terms, HSE06 was 0.35 eV off on average (16% of their size). That missed our marks, but beat predicting no change between like cases. The others' mean misses were: HISS 0.36 eV (17%), r²SCAN 0.39 eV (18%). At the Si and Ge of a channel, its barriers counted from H₂ in the gas were on average 0.33 eV too low (21%), and its energies to free an H atom 0.48 eV too high (18%). Some of the measured barriers count from H₂ dissolved in the oxide, which could move that first error by 0.1 eV (6%) either way. Those are all in Si, SiGe, SiC or SiO₂, and no other material's, passivant's or step's energy was checked. r²SCAN's anharmonic X–H stretches were on average 2.6% from 12 measured ones, some of them on free surfaces. That failed our check, as it did no better between like cases than predicting no change. Against 10 measured levels of dangling bonds at Si and SiC under SiO₂, HSE06 was 0.58 eV off on average (28% of the gap). That failed our check, as it did no better between like cases than predicting no change. On Si its +1/0 levels were on average 0.31 eV too low (28%), and its 0/−1 levels 0.13 eV too high (12%). On SiC those of a C adatom over a second-layer C, which may not be the measured centre, were 2.01 eV too high (62%). On the hollow site, which was tried afterwards, its +1/0 level was 0.43 eV too low (13%), and its 0/−1 level 0.92 eV too high (28%). Against 46 measured levels of main-group defects in bulk crystals, placed in the middle of such stacks' channels, HSE06 gave a value for 43, and was 0.13 eV off on average (7% of the gap). That missed our marks, but beat predicting no change between like cases. Against 24 measured levels of transition metals placed likewise, HSE06 was 0.18 eV off on average (13% of the gap). That passed our check. Against 9 measured levels in insulators, which are less surely assigned, HSE06 gave a value for 7, and was 0.54 eV off on average (8% of the insulator's calculated gap), mostly too low. That missed our marks, but beat predicting no change between like cases. Against 36 measured valence offsets at insulators, HSE06 was 0.73 eV off on average (36% of their size), mostly too low. That missed our marks, but beat predicting no change between like cases. HSE06's isotropic hyperfine couplings were a median of 22% from 9 measured ones. That missed our marks, but beat predicting no change between like cases. For Si₃N₄ on the polar faces of Al₀.₂₅Ga₀.₇₅N, the HSE06 barrier for holes from Al₀.₂₅Ga₀.₇₅N into amorphous Si₃N₄, at its (0001) face, is 0.83 eV (19% of the latter layer's calculated gap) under one laboratory's measurement. For Si₃N₄ on the polar faces of Al₀.₂₅Ga₀.₇₅N, the HSE06 barrier for electrons from Al₀.₂₅Ga₀.₇₅N into amorphous Si₃N₄, at its (0001) face, is 0.70 eV (94%) over one laboratory's measurement. At the nitride's K centre (a dangling bond on Si with three N behind it), HSE06 had the neutral's spin on that Si, as measured, at 6 of 6 sites, and the measured negative U at 2 of 6 sites (with no value at 1). The mean of its two levels was 1.22 eV too low (27% of the gap). This is no independent check. "], "members": [{"member": "Cl", "note": "At mid-gap HSE06 has the charge −1 when bare, and 0 with the passivant. The stack was built round an H atom at this site, so a larger passivant may have less room than one that was there as the insulator grew. In HSE06's charge −1 the passivant has left the defect's own atoms, and bonds to Al22. In HSE06's charge −2 the passivant has left the defect's own atoms, and bonds to Si216. With the passivant: In HSE06's charge −1 and −2 every held start rebonded, so that the defect left the site at which it was made, or spread into the glass. A level to a charge that stayed includes that rearrangement, which needn't be undone when the carrier returns.", "HSE06": 1.66, "HISS": 1.64, "r²SCAN": 1.66}, {"member": "F", "note": "At mid-gap HSE06 has the charge −1 when bare, and −1 with the passivant. The stack was built round an H atom at this site, so a larger passivant may have less room than one that was there as the insulator grew. In HSE06's charge −1 the passivant has left the defect's own atoms, and bonds to Al22. In HSE06's charge −2 the passivant has left the defect's own atoms, and bonds to Al22 and Si216. With the passivant: In HSE06's charge −1 and −2 every held start rebonded, so that the defect left the site at which it was made, or spread into the glass. A level to a charge that stayed includes that rearrangement, which needn't be undone when the carrier returns. With the passivant: In r²SCAN charge 0 lies 0.54 eV lower, by its relaxation alone, once the defect has moved to a site nearby, which isn't counted here.", "HSE06": 2.74, "HISS": 2.88, "r²SCAN": 3.19}, {"member": "H", "note": "At mid-gap HSE06 has the charge −1 when bare, and 0 with the passivant.", "HSE06": 4.41, "HISS": 4.46, "r²SCAN": 4.25}, {"member": "OH", "note": "At mid-gap HSE06 has the charge −1 when bare, and 0 with the passivant. The stack was built round an H atom at this site, so a larger passivant may have less room than one that was there as the insulator grew.", "HSE06": 2.53, "HISS": 2.49, "r²SCAN": 2.46}], "agreement": {"margin": 0.05, "all methods": {"on_each_member's_sign": {"agree": 4, "disagree": 0}, "on_each_pair's_order": {"agree": 6, "disagree": 0}}, "HISS against HSE06": {"on_each_member's_sign": {"agree": 4, "disagree": 0}, "on_each_pair's_order": {"agree": 6, "disagree": 0}, "mean_difference": 0.0325, "mean_absolute_difference_as_percent_of_the_mean_size": 2.2, "mean_absolute_difference_in_changes_between_members_as_percent_of_their_mean_size": 7.2}, "r²SCAN against HSE06": {"on_each_member's_sign": {"agree": 4, "disagree": 0}, "on_each_pair's_order": {"agree": 6, "disagree": 0}, "mean_difference": 0.055, "mean_absolute_difference_as_percent_of_the_mean_size": 6.0, "mean_absolute_difference_in_changes_between_members_as_percent_of_their_mean_size": 22.5}}}, {"quantity": "the energy that passivation takes up, in eV, with atoms exchanged with their elements and the Fermi level at mid-gap in Al₀.₂₅Ga₀.₇₅N", "methods_and_checks": ["Plane-wave PAW DFT, with waves that fade out about a cutoff of 510 eV and end at 561, the one k-point (¼, ¼, ¼) and 0.01 eV of Gaussian smearing. The meta-GGA r²SCAN and the screened hybrid HSE06 each relaxed all the atoms, at a fixed lattice. The learned potential PET-MAD proposed the forms. Each defect is in its lowest held charge, and a group such as OH is whole unless a note says otherwise. A layer's band edges are calculated apart, in the same functional on a k-mesh, and lined up by the potential at its inner atoms. They are the bulk material's, and lack a thin layer's confinement, though a monolayer's are those of the lone sheet. A crystal's have r²SCAN's shift from spin–orbit coupling, which nothing else has, and a glass's lie in the tails of its bands. Against 10 measured activation energies of H₂'s reaction with dangling bonds and of the H's loss, with zero-point terms, HSE06 was 0.35 eV off on average (16% of their size). That missed our marks, but beat predicting no change between like cases. The others' mean misses were: HISS 0.36 eV (17%), r²SCAN 0.39 eV (18%). At the Si and Ge of a channel, its barriers counted from H₂ in the gas were on average 0.33 eV too low (21%), and its energies to free an H atom 0.48 eV too high (18%). Some of the measured barriers count from H₂ dissolved in the oxide, which could move that first error by 0.1 eV (6%) either way. Those are all in Si, SiGe, SiC or SiO₂, and no other material's, passivant's or step's energy was checked. r²SCAN's anharmonic X–H stretches were on average 2.6% from 12 measured ones, some of them on free surfaces. That failed our check, as it did no better between like cases than predicting no change. Against 10 measured levels of dangling bonds at Si and SiC under SiO₂, HSE06 was 0.58 eV off on average (28% of the gap). That failed our check, as it did no better between like cases than predicting no change. On Si its +1/0 levels were on average 0.31 eV too low (28%), and its 0/−1 levels 0.13 eV too high (12%). On SiC those of a C adatom over a second-layer C, which may not be the measured centre, were 2.01 eV too high (62%). On the hollow site, which was tried afterwards, its +1/0 level was 0.43 eV too low (13%), and its 0/−1 level 0.92 eV too high (28%). Against 46 measured levels of main-group defects in bulk crystals, placed in the middle of such stacks' channels, HSE06 gave a value for 43, and was 0.13 eV off on average (7% of the gap). That missed our marks, but beat predicting no change between like cases. Against 24 measured levels of transition metals placed likewise, HSE06 was 0.18 eV off on average (13% of the gap). That passed our check. Against 9 measured levels in insulators, which are less surely assigned, HSE06 gave a value for 7, and was 0.54 eV off on average (8% of the insulator's calculated gap), mostly too low. That missed our marks, but beat predicting no change between like cases. Against 36 measured valence offsets at insulators, HSE06 was 0.73 eV off on average (36% of their size), mostly too low. That missed our marks, but beat predicting no change between like cases. HSE06's isotropic hyperfine couplings were a median of 22% from 9 measured ones. That missed our marks, but beat predicting no change between like cases. For Si₃N₄ on the polar faces of Al₀.₂₅Ga₀.₇₅N, the HSE06 barrier for holes from Al₀.₂₅Ga₀.₇₅N into amorphous Si₃N₄, at its (0001) face, is 0.83 eV (19% of the latter layer's calculated gap) under one laboratory's measurement. For Si₃N₄ on the polar faces of Al₀.₂₅Ga₀.₇₅N, the HSE06 barrier for electrons from Al₀.₂₅Ga₀.₇₅N into amorphous Si₃N₄, at its (0001) face, is 0.70 eV (94%) over one laboratory's measurement. At the nitride's K centre (a dangling bond on Si with three N behind it), HSE06 had the neutral's spin on that Si, as measured, at 6 of 6 sites, and the measured negative U at 2 of 6 sites (with no value at 1). The mean of its two levels was 1.22 eV too low (27% of the gap). This is no independent check. "], "members": [{"member": "Cl", "note": "At mid-gap HSE06 has the charge −1 when bare, and 0 with the passivant. The stack was built round an H atom at this site, so a larger passivant may have less room than one that was there as the insulator grew. In HSE06's charge −1 the passivant has left the defect's own atoms, and bonds to Al22. In HSE06's charge −2 the passivant has left the defect's own atoms, and bonds to Si216. With the passivant: In HSE06's charge −1 and −2 every held start rebonded, so that the defect left the site at which it was made, or spread into the glass. A level to a charge that stayed includes that rearrangement, which needn't be undone when the carrier returns.", "HSE06": -0.35, "HISS": -0.44, "r²SCAN": -0.36}, {"member": "F", "note": "At mid-gap HSE06 has the charge −1 when bare, and −1 with the passivant. The stack was built round an H atom at this site, so a larger passivant may have less room than one that was there as the insulator grew. In HSE06's charge −1 the passivant has left the defect's own atoms, and bonds to Al22. In HSE06's charge −2 the passivant has left the defect's own atoms, and bonds to Al22 and Si216. With the passivant: In HSE06's charge −1 and −2 every held start rebonded, so that the defect left the site at which it was made, or spread into the glass. A level to a charge that stayed includes that rearrangement, which needn't be undone when the carrier returns. With the passivant: In r²SCAN charge 0 lies 0.54 eV lower, by its relaxation alone, once the defect has moved to a site nearby, which isn't counted here.", "HSE06": -1.96, "HISS": -2.23, "r²SCAN": -2.33}, {"member": "H", "note": "At mid-gap HSE06 has the charge −1 when bare, and 0 with the passivant.", "HSE06": -2.15, "HISS": -2.2, "r²SCAN": -1.92}, {"member": "O in place of the N", "note": "At mid-gap HSE06 has the charge −1 when bare, and 0 with the passivant.", "HSE06": -4.35, "HISS": -4.45, "r²SCAN": -4.18}, {"member": "OH", "note": "At mid-gap HSE06 has the charge −1 when bare, and 0 with the passivant. The stack was built round an H atom at this site, so a larger passivant may have less room than one that was there as the insulator grew.", "HSE06": -2.14, "HISS": -2.26, "r²SCAN": -2.01}, {"member": "Se in place of the N", "note": "At mid-gap HSE06 has the charge −1 when bare, and 0 with the passivant. With the passivant: In HSE06's charge +2 every held start rebonded, so that the defect left the site at which it was made, or spread into the glass. A level to a charge that stayed includes that rearrangement, which needn't be undone when the carrier returns. ", "HSE06": -0.77, "HISS": -0.82, "r²SCAN": -0.44}], "agreement": {"margin": 0.05, "all methods": {"on_each_member's_sign": {"agree": 6, "disagree": 0}, "on_each_pair's_order": {"agree": 12, "disagree": 2, "too_close_to_tell": 1}}, "HISS against HSE06": {"on_each_member's_sign": {"agree": 6, "disagree": 0}, "on_each_pair's_order": {"agree": 12, "disagree": 0, "too_close_to_tell": 3}, "mean_difference": -0.113, "mean_absolute_difference_as_percent_of_the_mean_size": 5.8, "mean_absolute_difference_in_changes_between_members_as_percent_of_their_mean_size": 5.4}, "r²SCAN against HSE06": {"on_each_member's_sign": {"agree": 6, "disagree": 0}, "on_each_pair's_order": {"agree": 12, "disagree": 2, "too_close_to_tell": 1}, "mean_difference": 0.08, "mean_absolute_difference_as_percent_of_the_mean_size": 10.6, "mean_absolute_difference_in_changes_between_members_as_percent_of_their_mean_size": 17.5}}}, {"quantity": "the level 0/−1 with the passivant, in eV over the valence edge of Al₀.₂₅Ga₀.₇₅N", "methods_and_checks": ["Plane-wave PAW DFT, with waves that fade out about a cutoff of 510 eV and end at 561, the one k-point (¼, ¼, ¼) and 0.01 eV of Gaussian smearing. The meta-GGA r²SCAN and the screened hybrid HSE06 each relaxed all the atoms, at a fixed lattice. The learned potential PET-MAD proposed the forms. Each defect is in its lowest held charge, and a group such as OH is whole unless a note says otherwise. A layer's band edges are calculated apart, in the same functional on a k-mesh, and lined up by the potential at its inner atoms. They are the bulk material's, and lack a thin layer's confinement, though a monolayer's are those of the lone sheet. A crystal's have r²SCAN's shift from spin–orbit coupling, which nothing else has, and a glass's lie in the tails of its bands. Against 10 measured activation energies of H₂'s reaction with dangling bonds and of the H's loss, with zero-point terms, HSE06 was 0.35 eV off on average (16% of their size). That missed our marks, but beat predicting no change between like cases. The others' mean misses were: HISS 0.36 eV (17%), r²SCAN 0.39 eV (18%). At the Si and Ge of a channel, its barriers counted from H₂ in the gas were on average 0.33 eV too low (21%), and its energies to free an H atom 0.48 eV too high (18%). Some of the measured barriers count from H₂ dissolved in the oxide, which could move that first error by 0.1 eV (6%) either way. Those are all in Si, SiGe, SiC or SiO₂, and no other material's, passivant's or step's energy was checked. r²SCAN's anharmonic X–H stretches were on average 2.6% from 12 measured ones, some of them on free surfaces. That failed our check, as it did no better between like cases than predicting no change. Against 10 measured levels of dangling bonds at Si and SiC under SiO₂, HSE06 was 0.58 eV off on average (28% of the gap). That failed our check, as it did no better between like cases than predicting no change. On Si its +1/0 levels were on average 0.31 eV too low (28%), and its 0/−1 levels 0.13 eV too high (12%). On SiC those of a C adatom over a second-layer C, which may not be the measured centre, were 2.01 eV too high (62%). On the hollow site, which was tried afterwards, its +1/0 level was 0.43 eV too low (13%), and its 0/−1 level 0.92 eV too high (28%). Against 46 measured levels of main-group defects in bulk crystals, placed in the middle of such stacks' channels, HSE06 gave a value for 43, and was 0.13 eV off on average (7% of the gap). That missed our marks, but beat predicting no change between like cases. Against 24 measured levels of transition metals placed likewise, HSE06 was 0.18 eV off on average (13% of the gap). That passed our check. Against 9 measured levels in insulators, which are less surely assigned, HSE06 gave a value for 7, and was 0.54 eV off on average (8% of the insulator's calculated gap), mostly too low. That missed our marks, but beat predicting no change between like cases. Against 36 measured valence offsets at insulators, HSE06 was 0.73 eV off on average (36% of their size), mostly too low. That missed our marks, but beat predicting no change between like cases. HSE06's isotropic hyperfine couplings were a median of 22% from 9 measured ones. That missed our marks, but beat predicting no change between like cases. For Si₃N₄ on the polar faces of Al₀.₂₅Ga₀.₇₅N, the HSE06 barrier for holes from Al₀.₂₅Ga₀.₇₅N into amorphous Si₃N₄, at its (0001) face, is 0.83 eV (19% of the latter layer's calculated gap) under one laboratory's measurement. For Si₃N₄ on the polar faces of Al₀.₂₅Ga₀.₇₅N, the HSE06 barrier for electrons from Al₀.₂₅Ga₀.₇₅N into amorphous Si₃N₄, at its (0001) face, is 0.70 eV (94%) over one laboratory's measurement. At the nitride's K centre (a dangling bond on Si with three N behind it), HSE06 had the neutral's spin on that Si, as measured, at 6 of 6 sites, and the measured negative U at 2 of 6 sites (with no value at 1). The mean of its two levels was 1.22 eV too low (27% of the gap). This is no independent check. "], "members": [{"member": "Cl", "note": "In HSE06 these two charges are never the lowest together. The stack was built round an H atom at this site, so a larger passivant may have less room than one that was there as the insulator grew. In HSE06's charge −1 the passivant has left the defect's own atoms, and bonds to Al22. In HSE06's charge −2 the passivant has left the defect's own atoms, and bonds to Si216. With the passivant: In HSE06's charge −1 and −2 every held start rebonded, so that the defect left the site at which it was made, or spread into the glass. A level to a charge that stayed includes that rearrangement, which needn't be undone when the carrier returns.", "HSE06": 2.9, "HISS": 3.25, "TASK": 2.29, "r²SCAN": 2.17}, {"member": "F", "note": "The stack was built round an H atom at this site, so a larger passivant may have less room than one that was there as the insulator grew. In HSE06's charge −1 the passivant has left the defect's own atoms, and bonds to Al22. In HSE06's charge −2 the passivant has left the defect's own atoms, and bonds to Al22 and Si216. With the passivant: In HSE06's charge −1 and −2 every held start rebonded, so that the defect left the site at which it was made, or spread into the glass. A level to a charge that stayed includes that rearrangement, which needn't be undone when the carrier returns. With the passivant: In r²SCAN charge 0 lies 0.54 eV lower, by its relaxation alone, once the defect has moved to a site nearby, which isn't counted here.", "HSE06": 1.4, "HISS": 1.65, "TASK": 0.52, "r²SCAN": 0.54}], "agreement": {"margin": 0.05, "HISS against HSE06": {"on_each_member's_sign": {"agree": 2, "disagree": 0}, "on_each_pair's_order": {"agree": 1, "disagree": 0}, "mean_difference": 0.3, "mean_absolute_difference_as_percent_of_the_mean_size": 14.0, "mean_absolute_difference_in_changes_between_members_as_percent_of_their_mean_size": 6.7}, "TASK against HSE06": {"on_each_member's_sign": {"agree": 2, "disagree": 0}, "on_each_pair's_order": {"agree": 1, "disagree": 0}, "mean_difference": -0.745, "mean_absolute_difference_as_percent_of_the_mean_size": 34.7, "mean_absolute_difference_in_changes_between_members_as_percent_of_their_mean_size": 18.0}, "r²SCAN against HSE06": {"on_each_member's_sign": {"agree": 2, "disagree": 0}, "on_each_pair's_order": {"agree": 1, "disagree": 0}, "mean_difference": -0.795, "mean_absolute_difference_as_percent_of_the_mean_size": 37.0, "mean_absolute_difference_in_changes_between_members_as_percent_of_their_mean_size": 8.7}}}, {"quantity": "the level −1/−2 with the passivant, in eV over the valence edge of Al₀.₂₅Ga₀.₇₅N", "methods_and_checks": ["Plane-wave PAW DFT, with waves that fade out about a cutoff of 510 eV and end at 561, the one k-point (¼, ¼, ¼) and 0.01 eV of Gaussian smearing. The meta-GGA r²SCAN and the screened hybrid HSE06 each relaxed all the atoms, at a fixed lattice. The learned potential PET-MAD proposed the forms. Each defect is in its lowest held charge, and a group such as OH is whole unless a note says otherwise. A layer's band edges are calculated apart, in the same functional on a k-mesh, and lined up by the potential at its inner atoms. They are the bulk material's, and lack a thin layer's confinement, though a monolayer's are those of the lone sheet. A crystal's have r²SCAN's shift from spin–orbit coupling, which nothing else has, and a glass's lie in the tails of its bands. Against 10 measured activation energies of H₂'s reaction with dangling bonds and of the H's loss, with zero-point terms, HSE06 was 0.35 eV off on average (16% of their size). That missed our marks, but beat predicting no change between like cases. The others' mean misses were: HISS 0.36 eV (17%), r²SCAN 0.39 eV (18%). At the Si and Ge of a channel, its barriers counted from H₂ in the gas were on average 0.33 eV too low (21%), and its energies to free an H atom 0.48 eV too high (18%). Some of the measured barriers count from H₂ dissolved in the oxide, which could move that first error by 0.1 eV (6%) either way. Those are all in Si, SiGe, SiC or SiO₂, and no other material's, passivant's or step's energy was checked. r²SCAN's anharmonic X–H stretches were on average 2.6% from 12 measured ones, some of them on free surfaces. That failed our check, as it did no better between like cases than predicting no change. Against 10 measured levels of dangling bonds at Si and SiC under SiO₂, HSE06 was 0.58 eV off on average (28% of the gap). That failed our check, as it did no better between like cases than predicting no change. On Si its +1/0 levels were on average 0.31 eV too low (28%), and its 0/−1 levels 0.13 eV too high (12%). On SiC those of a C adatom over a second-layer C, which may not be the measured centre, were 2.01 eV too high (62%). On the hollow site, which was tried afterwards, its +1/0 level was 0.43 eV too low (13%), and its 0/−1 level 0.92 eV too high (28%). Against 46 measured levels of main-group defects in bulk crystals, placed in the middle of such stacks' channels, HSE06 gave a value for 43, and was 0.13 eV off on average (7% of the gap). That missed our marks, but beat predicting no change between like cases. Against 24 measured levels of transition metals placed likewise, HSE06 was 0.18 eV off on average (13% of the gap). That passed our check. Against 9 measured levels in insulators, which are less surely assigned, HSE06 gave a value for 7, and was 0.54 eV off on average (8% of the insulator's calculated gap), mostly too low. That missed our marks, but beat predicting no change between like cases. Against 36 measured valence offsets at insulators, HSE06 was 0.73 eV off on average (36% of their size), mostly too low. That missed our marks, but beat predicting no change between like cases. HSE06's isotropic hyperfine couplings were a median of 22% from 9 measured ones. That missed our marks, but beat predicting no change between like cases. For Si₃N₄ on the polar faces of Al₀.₂₅Ga₀.₇₅N, the HSE06 barrier for holes from Al₀.₂₅Ga₀.₇₅N into amorphous Si₃N₄, at its (0001) face, is 0.83 eV (19% of the latter layer's calculated gap) under one laboratory's measurement. For Si₃N₄ on the polar faces of Al₀.₂₅Ga₀.₇₅N, the HSE06 barrier for electrons from Al₀.₂₅Ga₀.₇₅N into amorphous Si₃N₄, at its (0001) face, is 0.70 eV (94%) over one laboratory's measurement. At the nitride's K centre (a dangling bond on Si with three N behind it), HSE06 had the neutral's spin on that Si, as measured, at 6 of 6 sites, and the measured negative U at 2 of 6 sites (with no value at 1). The mean of its two levels was 1.22 eV too low (27% of the gap). This is no independent check. "], "members": [{"member": "Cl", "note": "In HSE06 these two charges are never the lowest together. The stack was built round an H atom at this site, so a larger passivant may have less room than one that was there as the insulator grew. In HSE06's charge −1 the passivant has left the defect's own atoms, and bonds to Al22. In HSE06's charge −2 the passivant has left the defect's own atoms, and bonds to Si216. With the passivant: In HSE06's charge −1 and −2 every held start rebonded, so that the defect left the site at which it was made, or spread into the glass. A level to a charge that stayed includes that rearrangement, which needn't be undone when the carrier returns.", "HSE06": 2.15, "HISS": 2.59, "TASK": 1.83, "r²SCAN": 1.74}, {"member": "F", "note": "The stack was built round an H atom at this site, so a larger passivant may have less room than one that was there as the insulator grew. In HSE06's charge −1 the passivant has left the defect's own atoms, and bonds to Al22. In HSE06's charge −2 the passivant has left the defect's own atoms, and bonds to Al22 and Si216. With the passivant: In HSE06's charge −1 and −2 every held start rebonded, so that the defect left the site at which it was made, or spread into the glass. A level to a charge that stayed includes that rearrangement, which needn't be undone when the carrier returns. With the passivant: In r²SCAN charge 0 lies 0.54 eV lower, by its relaxation alone, once the defect has moved to a site nearby, which isn't counted here.", "HSE06": 2.04, "HISS": 2.51, "TASK": 1.58, "r²SCAN": 1.56}], "agreement": {"margin": 0.05, "HISS against HSE06": {"on_each_member's_sign": {"agree": 2, "disagree": 0}, "on_each_pair's_order": {"agree": 1, "disagree": 0}, "mean_difference": 0.455, "mean_absolute_difference_as_percent_of_the_mean_size": 21.7, "mean_absolute_difference_in_changes_between_members_as_percent_of_their_mean_size": 27.3}, "TASK against HSE06": {"on_each_member's_sign": {"agree": 2, "disagree": 0}, "on_each_pair's_order": {"agree": 1, "disagree": 0}, "mean_difference": -0.39, "mean_absolute_difference_as_percent_of_the_mean_size": 18.6, "mean_absolute_difference_in_changes_between_members_as_percent_of_their_mean_size": 127.3}, "r²SCAN against HSE06": {"on_each_member's_sign": {"agree": 2, "disagree": 0}, "on_each_pair's_order": {"agree": 1, "disagree": 0}, "mean_difference": -0.445, "mean_absolute_difference_as_percent_of_the_mean_size": 21.2, "mean_absolute_difference_in_changes_between_members_as_percent_of_their_mean_size": 63.6}}}]}